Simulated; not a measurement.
{"formula": "SrMgZn2", "space_group": "P6_3/mmc", "property": "electric field gradients and quadrupole couplings", "method": {"name": "r²SCAN", "program": "dft", "known_error": "In our tests on 74 crystals, 83 quadrupole couplings of various elements lay typically 10% from the measured ones, and within 25% four times in five, though small ones can be far off."}, "notes": ["The gradients are for atoms at rest. Vzz is the tensor's principal value of largest size. A coupling is the size of eQVzz/h, for the isotope's tabulated quadrupole moment Q (Stone, IAEA, INDC(NDS)-0833, 2021)."], "caution": "Some of these results are doubtful; see the notes after them.", "values": {"sites": {"Sr": {"Vzz_1e21_V_per_m2": -4.72, "asymmetry": 0.0, "isotope": "87Sr", "quadrupole_coupling_size_MHz": 34.8, "highest_NQR_line_MHz": 5.8}, "Mg": {"Vzz_1e21_V_per_m2": 2.05, "asymmetry": 0.0, "isotope": "25Mg", "quadrupole_coupling_size_MHz": 9.86, "highest_NQR_line_MHz": 2.96}, "Zn": {"Vzz_1e21_V_per_m2": 4.41, "asymmetry": 0.0, "Vzz_axis": "along c", "isotope": "67Zn", "quadrupole_coupling_size_MHz": 13.0, "highest_NQR_line_MHz": 3.9}}}, "structure": {"cell": {"a": 4.593, "c": 11.071}, "sites": [["Sr", "2c", "1/3", "2/3", 0.25], ["Mg", "2a", 0, 0, 0], ["Zn", "4f", "1/3", "2/3", 0.5451]], "relaxed_in": "r²SCAN", "starting_structure": "a calculated one from the Alexandria database"}, "ground_state": {"method": "r²SCAN", "program": "dft", "energy_above_hull_meV_per_atom": 30, "magnetic_order": "none"}, "notes_on_the_results": {"notes": ["At Sr and Mg, a coarser mesh of k-points may change the gradient by up to a quarter, or by 0.04 × 10²¹ V/m² where it is small.", "The remaining notes are on the crystal's structure and ground state.", "Another structure of this formula, one from Alexandria in space group Pnma, lies 15 meV per atom below the crystal."]}, "run_times": {"this_property": ["r²SCAN single point with electric field gradients (8 atoms, 2,592 k-points): 21 s on 16 vCPUs (Intel Xeon).", "r²SCAN single point with electric field gradients (8 atoms, 1,176 k-points): 31 s on 4 vCPUs (Intel Xeon).", "Together these used 7.7 vCPU-minutes."]}}